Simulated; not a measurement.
{"formula": "CuS", "space_group": "P6_3/mmc", "property": "the optical frequencies, with the atoms that move in each", "method": {"name": "lattice dynamics at Γ, starting from the crystal as relaxed in BLYP", "program": "our DFT code", "run_in": "BLYP", "as_run": ["Our DFT code calculated the vibrations at Γ by perturbation theory in BLYP, for the relaxed crystal."], "in_general": "The harmonic frequencies at the zone centre of the primitive cell are calculated in the ground state's own method and magnetic order, for a metal or an insulator. They leave out the longitudinal shift, anharmonicity and the rest of the zone, so they can't show that a crystal is stable. Against 15 or more crystals' measurements, r²SCAN's and HSE06's highest frequency was typically 2 or 3% off, more if soft. Our DFT code gives the force constants, or VASP the forces on displaced atoms, from which our own scripts take them. The scripts impose the crystal's symmetry and the acoustic sum rule, and find the modes."}, "notes": ["Our DFT code calculated the vibrations at Γ by perturbation theory in BLYP, for the relaxed crystal."], "values": {"lowest_optical_vibration_at_Γ_in_cm⁻¹": 23, "highest_vibration_at_Γ_without_the_longitudinal_shift_in_cm⁻¹": 390}, "structure": {"cell": {"a": 3.886, "c": 16.974}, "sites": [["Cu", "2c", "1/3", "2/3", 0.25], ["Cu", "4f", "1/3", "2/3", 0.6061], ["S", "2d", "1/3", "2/3", 0.75], ["S", "4e", 0, 0, 0.0636]], "relaxed_in": "BLYP", "starting_structure": "a measured one from the Crystallography Open Database"}, "notes_on_the_results": {"notes": ["Optical vibrations at Γ in cm⁻¹, each with the element that has the largest share of its kinetic energy: 23 (×2, 68% Cu), 28 (×2, 70% Cu), 28 (×2, 68% Cu), 51 (100% Cu), 54 (94% Cu), 61 (×2, 83% Cu), 63 (×2, 83% Cu), 89 (80% Cu), 96 (92% Cu), 121 (100% Cu), 154 (61% S), 192 (80% S), 196 (×2, 68% S), 196 (×2, 68% S), 197 (92% S), 228 (100% S), 232 (×2, 83% S), 233 (×2, 83% S), 307 (×2, 68% S), 308 (×2, 68% S), 387 (100% S), 390 (100% S).", "Each element's frequency in cm⁻¹, if one of its atoms moved in every primitive cell, all in step, with the other atoms held, as a root mean square over sites and directions: Cu 124 and S 234. That leaves out the forces between an atom and its own copies, the nearest 3.9 Å away, so an atom that moved alone could be far faster. The root mean square of all the frequencies at Γ, with the three acoustic ones as zero, is 187 cm⁻¹."]}, "run_times": {"this_calculation": ["Our DFT code, BLYP DFPT Γ-point phonons with their ground state (12 atoms, 507 k-points): 1.9 min on 16 vCPUs (AMD EPYC)."]}}